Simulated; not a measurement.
{"material": "amorphous Ga₀.₈Ti₀.₂O₁.₆ on 4H-SiC", "family": "amorphous insulators on GaN and silicon carbide", "design": {"channel": "4H-SiC", "host": "Ga", "guest": "Ti", "share": 0.2, "nitrogen": 0}, "what": "one cell of amorphous Ga₀.₈Ti₀.₂O₁.₆", "formula": "Ga36Ti9O72", "method": "Quenched from the melt with the learned potential PET-MAD, which also gave the vibrations, and relaxed with its cell in r²SCAN (our DFT code). The gap with vibrations is from one snapshot, so its difference from the gap at rest is noisy. A gap is at Γ. It passes over one filled level for every 20 anions, and up to as many empty ones that are spread over fewer than ten atoms. The optical permittivity is from r²SCAN in VASP.", "check_against_measurements": {"summary": "Barriers for holes were compared with 18 photoemission values from three groups, mostly of simple oxides on GaN. A change of insulator within one group's values was 0.63 eV off, against 1.03 eV for predicting no change, but among the metal oxides alone it was hardly better than predicting no change. Barriers for electrons failed the same check (1.6 eV off, no better than no change), and oxynitrides, the interface's own dipole and the other properties are unchecked.", "properties": {"barrier for holes": {"bar": "missed, with an error in a change of 0.63 eV, where 0.5 was allowed and predicting no change gives 1.03", "least_change_taken_as_resolved": "0.65 eV"}}, "failed": {"barrier for electrons": "an error in a change of 1.63 eV, against a bar of 0.50 and 1.60 for predicting no change"}}, "known_limit": "Against 12 measured cases on GaN and SiC, ten of this method's conduction edges were within about 0.8 eV, as often high as low. MgO's was about 3 eV too low, and that of an oxide of Al and Ti 1.5 eV too high. So a change in the barrier for electrons between insulators was no better than predicting none.", "caveats": ["By our own rule, a cell is partly crystallised if its cations' strongest Bragg peak is over half a perfect crystal's. Glassy ones have 0.15 to 0.4 of it, and some lie between.", "The hybrid's gaps of these glasses can miss those of real films by about 2 eV either way. Silica's is 9.9 eV against a measured 8.9 (Afanas'ev and Stesmans, 2000), and MgO's barriers on GaN are 2.3 eV for holes and 0.1 for electrons, against a measured 1.2 and 2.8 (Supardan and colleagues, 2019)."], "quench_ps": 14.4, "partly_crystallised": false, "density_g_cm3": 4.819, "optical_permittivity_zz": 3.812, "gap_ev": {"r2scan": 3.182, "hse06": 4.322, "dielectric_dependent_pbe0": 5.187, "dielectric_dependent_pbe0_with_vibrations": 4.937}, "cations": {"Ga": {"anions_around": 4.75, "median_bond_angstrom": 1.903}, "Ti": {"anions_around": 5.556, "median_bond_angstrom": 1.944}}, "largest_force_left_ev_angstrom": 0.02, "structure_from_learned_potential": {"lattice_angstrom": [[11.328, 0.0, 0.0], [0.0, 11.328, 0.0], [0.0, 0.0, 11.328]], "sites_fractional": [["O", 0.9589, 0.4941, 0.8355], ["Ga", 0.0147, 0.4862, 0.6791], ["O", 0.3761, 0.8627, 0.7287], ["O", 0.1413, 0.3907, 0.2068], ["Ga", 0.3147, 0.5224, 0.7581], ["O", 0.6888, 0.504, 0.2192], ["Ti", 0.7435, 0.1444, 0.7375], ["Ti", 0.071, 0.218, 0.1481], ["Ga", 0.4982, 0.3288, 0.7837], ["O", 0.3312, 0.0248, 0.4184], ["O", 0.497, 0.3028, 0.9481], ["Ga", 0.2504, 0.0377, 0.2805], ["O", 0.9393, 0.7544, 0.9514], ["Ga", 0.8522, 0.7834, 0.0955], ["O", 0.2073, 0.9381, 0.8785], ["O", 0.9952, 0.0868, 0.6693], ["Ga", 0.8293, 0.8934, 0.3535], ["Ga", 0.2519, 0.8851, 0.4836], ["O", 0.7721, 0.9797, 0.7259], ["Ti", 0.8773, 0.3842, 0.9367], ["O", 0.7095, 0.7797, 0.35], ["O", 0.7576, 0.1429, 0.5629], ["O", 0.9537, 0.7831, 0.4003], ["O", 0.8102, 0.57, 0.4513], ["O", 0.864, 0.2382, 0.7851], ["Ga", 0.3868, 0.1562, 0.4932], ["O", 0.6251, 0.2623, 0.7068], ["O", 0.0508, 0.497, 0.5053], ["Ga", 0.6991, 0.6133, 0.338], ["O", 0.1726, 0.7397, 0.5455], ["O", 0.9141, 0.999, 0.4551], ["Ga", 0.6004, 0.3196, 0.3835], ["O", 0.8479, 0.4127, 0.6191], ["O", 0.7593, 0.295, 0.3604], ["O", 0.084, 0.3353, 0.7072], ["O", 0.5737, 0.4753, 0.749], ["O", 0.7275, 0.3532, 0.9325], ["Ga", 0.8873, 0.6911, 0.5245], ["Ga", 0.9621, 0.2463, 0.6478], ["O", 0.175, 0.7136, 0.8543], ["O", 0.4302, 0.119, 0.6431], ["Ti", 0.0683, 0.7724, 0.2809], ["Ga", 0.7145, 0.0357, 0.1723], ["Ga", 0.4252, 0.7303, 0.6331], ["O", 0.3957, 0.7984, 0.0112], ["Ga", 0.8341, 0.3128, 0.2114], ["Ga", 0.6413, 0.066, 0.4777], ["Ti", 0.194, 0.5778, 0.4968], ["O", 0.9429, 0.1856, 0.2544], ["O", 0.1264, 0.8254, 0.1086], ["O", 0.7412, 0.6633, 0.7881], ["O", 0.6748, 0.1087, 0.8902], ["Ga", 0.8987, 0.9539, 0.6162], ["O", 0.3508, 0.4079, 0.1333], ["O", 0.309, 0.4951, 0.9257], ["Ga", 0.0921, 0.7103, 0.9976], ["Ga", 0.3262, 0.7903, 0.8699], ["O", 0.9612, 0.2661, 0.4861], ["O", 0.0207, 0.8708, 0.7099], ["O", 0.931, 0.3176, 0.0729], ["O", 0.1044, 0.5637, 0.0663], ["Ga", 0.8691, 0.6293, 0.872], ["Ga", 0.1998, 0.2885, 0.816], ["O", 0.6055, 0.8353, 0.8408], ["Ga", 0.1029, 0.7259, 0.7009], ["Ga", 0.4467, 0.8983, 0.1218], ["O", 0.8318, 0.5341, 0.0056], ["O", 0.221, 0.1345, 0.7794], ["O", 0.2999, 0.276, 0.4349], ["O", 0.3656, 0.5708, 0.5792], ["Ti", 0.1179, 0.0026, 0.7378], ["O", 0.4084, 0.6549, 0.7928], ["Ti", 0.2974, 0.3567, 0.2988], ["O", 0.3141, 0.9971, 0.1359], ["Ga", 0.1855, 0.9634, 0.0378], ["Ga", 0.4452, 0.4522, 0.0099], ["O", 0.5895, 0.9224, 0.5135], ["O", 0.4695, 0.393, 0.3242], ["O", 0.2055, 0.1894, 0.2429], ["O", 0.73, 0.0422, 0.3364], ["O", 0.1483, 0.3053, 0.9698], ["Ga", 0.6888, 0.5785, 0.0763], ["O", 0.8427, 0.9259, 0.1807], ["Ga", 0.5791, 0.6313, 0.8145], ["Ga", 0.6943, 0.817, 0.7036], ["O", 0.5426, 0.6382, 0.3897], ["Ga", 0.8712, 0.1529, 0.4082], ["O", 0.9609, 0.6469, 0.6648], ["Ga", 0.4569, 0.5123, 0.4488], ["O", 0.5362, 0.1752, 0.4243], ["O", 0.9206, 0.4417, 0.2835], ["O", 0.288, 0.5015, 0.385], ["O", 0.4435, 0.0439, 0.8796], ["Ga", 0.6403, 0.2326, 0.9914], ["O", 0.5606, 0.5601, 0.9763], ["O", 0.3893, 0.7938, 0.4852], ["Ga", 0.5851, 0.9716, 0.915], ["O", 0.3406, 0.3563, 0.7451], ["O", 0.5873, 0.9828, 0.0809], ["O", 0.7037, 0.7365, 0.0817], ["O", 0.1724, 0.5588, 0.6834], ["Ti", 0.54, 0.811, 0.4041], ["O", 0.2159, 0.9739, 0.6199], ["O", 0.583, 0.7072, 0.6451], ["Ga", 0.2078, 0.4361, 0.0471], ["O", 0.9533, 0.6929, 0.189], ["O", 0.7099, 0.1986, 0.135], ["Ga", 0.9018, 0.4226, 0.4487], ["O", 0.4857, 0.8709, 0.2737], ["O", 0.1273, 0.6341, 0.3264], ["O", 0.8067, 0.8177, 0.5817], ["Ga", 0.0397, 0.5293, 0.2172], ["O", 0.595, 0.426, 0.5092], ["Ti", 0.3575, 0.0304, 0.7514], ["Ga", 0.6854, 0.4134, 0.6442], ["O", 0.0812, 0.0831, 0.0711], ["O", 0.1656, 0.9016, 0.3368]]}, "structure_after_r2scan": {"lattice_angstrom": [[11.447, -0.183, -0.086], [-0.183, 11.398, 0.042], [-0.086, 0.042, 10.813]], "sites_fractional": [["O", 0.962, 0.4893, 0.8382], ["Ga", 0.0259, 0.4889, 0.6785], ["O", 0.3759, 0.8696, 0.7232], ["O", 0.1373, 0.3893, 0.208], ["Ga", 0.3357, 0.5127, 0.7358], ["O", 0.6673, 0.462, 0.2359], ["Ti", 0.7392, 0.1592, 0.7385], ["Ti", 0.0795, 0.2185, 0.1304], ["Ga", 0.48, 0.3048, 0.758], ["O", 0.3497, 0.0321, 0.4246], ["O", 0.4853, 0.2875, 0.9369], ["Ga", 0.263, 0.0493, 0.2839], ["O", 0.9166, 0.7478, 0.9423], ["Ga", 0.842, 0.7581, 0.101], ["O", 0.2227, 0.9375, 0.874], ["O", 0.9879, 0.1001, 0.6903], ["Ga", 0.8332, 0.8954, 0.3605], ["Ga", 0.2577, 0.8958, 0.4898], ["O", 0.7607, 0.9883, 0.7296], ["Ti", 0.8684, 0.3827, 0.9317], ["O", 0.7121, 0.786, 0.3762], ["O", 0.7639, 0.1534, 0.568], ["O", 0.9556, 0.7861, 0.3993], ["O", 0.8072, 0.5741, 0.4373], ["O", 0.8575, 0.2531, 0.8035], ["Ga", 0.4005, 0.1689, 0.5012], ["O", 0.6377, 0.2877, 0.719], ["O", 0.0389, 0.5124, 0.5006], ["Ga", 0.6953, 0.6204, 0.3168], ["O", 0.1766, 0.7532, 0.5525], ["O", 0.9174, 0.0011, 0.4679], ["Ga", 0.6129, 0.3462, 0.3661], ["O", 0.851, 0.4125, 0.6181], ["O", 0.7691, 0.2919, 0.3637], ["O", 0.0817, 0.3372, 0.7109], ["O", 0.5161, 0.4742, 0.7426], ["O", 0.7114, 0.365, 0.9763], ["Ga", 0.8803, 0.6912, 0.5239], ["Ga", 0.9521, 0.258, 0.652], ["O", 0.1657, 0.717, 0.8597], ["O", 0.4383, 0.1468, 0.6694], ["Ti", 0.074, 0.7836, 0.2817], ["Ga", 0.7218, 0.0241, 0.1668], ["Ga", 0.4188, 0.7363, 0.6289], ["O", 0.3941, 0.7894, 0.0189], ["Ga", 0.8391, 0.2991, 0.2053], ["Ga", 0.6467, 0.0805, 0.47], ["Ti", 0.1895, 0.5834, 0.4922], ["O", 0.9472, 0.1791, 0.2461], ["O", 0.1242, 0.8318, 0.1063], ["O", 0.7214, 0.5806, 0.7639], ["O", 0.6646, 0.1072, 0.8866], ["Ga", 0.8974, 0.9579, 0.6366], ["O", 0.3498, 0.4066, 0.1331], ["O", 0.3063, 0.4784, 0.9091], ["Ga", 0.072, 0.7108, 0.0025], ["Ga", 0.3202, 0.7871, 0.8721], ["O", 0.9696, 0.2716, 0.4841], ["O", 0.0259, 0.883, 0.7211], ["O", 0.9338, 0.3108, 0.0607], ["O", 0.1092, 0.565, 0.0627], ["Ga", 0.864, 0.6207, 0.8422], ["Ga", 0.2014, 0.2945, 0.8161], ["O", 0.626, 0.8092, 0.8317], ["Ga", 0.1002, 0.739, 0.7031], ["Ga", 0.4507, 0.8978, 0.1228], ["O", 0.831, 0.5365, 0.9979], ["O", 0.2286, 0.1371, 0.805], ["O", 0.2924, 0.2655, 0.4433], ["O", 0.3677, 0.5799, 0.5662], ["Ti", 0.1189, 0.0212, 0.7416], ["O", 0.4064, 0.6634, 0.791], ["Ti", 0.2904, 0.3535, 0.3044], ["O", 0.3246, 0.9994, 0.1361], ["Ga", 0.1927, 0.9663, 0.0377], ["Ga", 0.4401, 0.4359, 0.9975], ["O", 0.5967, 0.939, 0.5319], ["O", 0.457, 0.3956, 0.3418], ["O", 0.213, 0.1921, 0.2319], ["O", 0.7393, 0.0406, 0.3368], ["O", 0.1499, 0.3021, 0.9782], ["Ga", 0.6885, 0.5216, 0.076], ["O", 0.8382, 0.9076, 0.1771], ["Ga", 0.5691, 0.622, 0.82], ["Ga", 0.6695, 0.8476, 0.6646], ["O", 0.5384, 0.6441, 0.3641], ["Ga", 0.8859, 0.1523, 0.4073], ["O", 0.9581, 0.6505, 0.6776], ["Ga", 0.4702, 0.5204, 0.4517], ["O", 0.5468, 0.1947, 0.4266], ["O", 0.9164, 0.4423, 0.2705], ["O", 0.2616, 0.4888, 0.3894], ["O", 0.4545, 0.0182, 0.8921], ["Ga", 0.6273, 0.2273, 0.991], ["O", 0.5547, 0.5535, 0.9831], ["O", 0.3877, 0.8031, 0.4754], ["Ga", 0.601, 0.9518, 0.9031], ["O", 0.3266, 0.3463, 0.7189], ["O", 0.6046, 0.9511, 0.0739], ["O", 0.7134, 0.6738, 0.1499], ["O", 0.1806, 0.559, 0.6771], ["Ti", 0.5467, 0.8092, 0.4126], ["O", 0.2173, 0.9962, 0.6204], ["O", 0.5758, 0.7221, 0.6056], ["Ga", 0.2086, 0.4415, 0.0478], ["O", 0.9682, 0.6902, 0.178], ["O", 0.7092, 0.1838, 0.1332], ["Ga", 0.8917, 0.4224, 0.4427], ["O", 0.5046, 0.887, 0.2804], ["O", 0.1348, 0.6466, 0.3234], ["O", 0.815, 0.8142, 0.6022], ["Ga", 0.0441, 0.5286, 0.2181], ["O", 0.6088, 0.445, 0.5085], ["Ti", 0.3575, 0.0302, 0.7671], ["Ga", 0.6879, 0.4438, 0.6589], ["O", 0.0865, 0.0808, 0.0563], ["O", 0.1694, 0.9159, 0.3381]]}, "run_times": ["r²SCAN and HSE06 on the channel's crystal in our DFT code (8 atoms): 8 s on 16 vCPUs (Intel Xeon).", "melt, quench and vibrations of the glass with PET-MAD, 6 runs (117 atoms): 940 to 2,335 s each on 4 vCPUs (AMD EPYC, Intel Xeon).", "r²SCAN relaxation of the glass in our DFT code, 6 runs (117 atoms): 275 to 607 s each on 16 vCPUs (Intel Xeon).", "levels of the glass in our DFT code, once with HSE06 and twice with dielectric-dependent PBE0, 6 runs (117 atoms): 354 to 518 s each on 16 vCPUs (AMD EPYC, Intel Xeon).", "melt and quench of the insulator on the channel with PET-MAD, 10 runs (284 atoms): 1,188 to 1,996 s each on 16 vCPUs (AMD EPYC).", "r²SCAN relaxation of the stack in our DFT code, 10 runs (380 atoms): 210 to 514 s each on 16 vCPUs (Intel Xeon)."]}